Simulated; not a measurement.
{"formula": "BaGaB4O8(OH)·H2O", "space_group": "C2/c", "property": "refractive index and optical absorption", "method": {"name": "r²SCAN by independent particles, moved to HSE06's gap, without excitons, local fields, phonons or spin–orbit coupling", "program": "dft", "known_error": "In our tests on 54 crystals with direct gaps over 1.2 eV, it missed the refractive index measured below the gap by 3% on average, while Abbe numbers were about a quarter too high, and absorption near the edge was often only half the measured."}, "notes": ["The onsets share the error of HSE06's gap. In our tests on 19 crystals other than halides to which it gave over 6 eV, HSE06 missed the measured gap, mostly an edge of absorption, by 0.65 eV on average, and was usually too narrow.", "The remaining notes are on the crystal's structure and ground state.", "The gap in r²SCAN is typically 20 to 30% too narrow, by our tests."], "structure": {"cell": {"a": 12.432, "b": 7.144, "c": 19.398, "beta": 107.2}, "sites": [["Ba", "8f", 0.2059, 0.1757, 0.1023], ["Ga", "8f", 0.1457, 0.1819, 0.4413], ["H", "8f", 0.0426, 0.2039, 0.202], ["H", "8f", 0.0993, 0.0817, 0.7942], ["H", "8f", 0.1528, 0.1923, 0.7424], ["B", "8f", 0.0105, 0.4881, 0.0781], ["B", "8f", 0.0526, 0.1916, 0.928], ["B", "8f", 0.153, 0.2556, 0.6033], ["B", "8f", 0.1657, 0.2292, 0.2949], ["O", "8f", 0.0122, 0.3056, 0.4378], ["O", "8f", 0.0549, 0.1293, 0.5903], ["O", "8f", 0.0764, 0.3833, 0.928], ["O", "8f", 0.101, 0.1706, 0.3358], ["O", "8f", 0.1198, 0.4531, 0.5972], ["O", "8f", 0.1243, 0.2292, 0.2203], ["O", "8f", 0.129, 0.2026, 0.7862], ["O", "8f", 0.1446, 0.0799, 0.9505], ["O", "8f", 0.2131, 0.2074, 0.551], ["O", "8f", 0.2247, 0.2109, 0.6769]], "relaxed_in": "r²SCAN", "starting_structure": "a calculated one from the Materials Project"}, "values": {"refractive_index_at_long_wavelengths": 1.6, "electronic_permittivity": 2.55, "refractive_index_at_589_nm": 1.61, "refractive_index_at_589_nm_by_polarisation": {"along c": 1.58, "along b": 1.6, "perpendicular to the bc plane": 1.64}, "birefringence_at_long_wavelengths": 0.053, "birefringence_at_589_nm": 0.055, "abbe_number": 75, "onset_of_direct_absorption_at_1_per_μm_eV": 7.44, "onset_above_band_gap_eV": 0.41, "onset_of_direct_absorption_at_10_per_μm_eV": 8.28, "direct_absorption_at_589_nm_per_μm": 0, "efficiency_of_an_ideal_solar_cell_0.5_μm_thick_by_direct_absorption_percent": 0.0}, "ground_state": {"method": "r²SCAN", "program": "dft", "energy_above_hull_meV_per_atom": 1, "magnetic_order": "none"}, "notes_on_the_results": {"notes": ["Every transition is moved up by 1.18 eV, which makes the least direct gap 7.05 eV, as in HSE06. That is also its band gap, to within 0.02 eV.", "The transition across r²SCAN's least direct gap, at Γ, is weak: its Kane energy 2|p|²/m is 0.05 eV, as a mean over polarisations. That is summed over the 2 transitions within about 0.03 eV of the lowest. The first transition at that point whose mean Kane energy is 1 eV or more lies 0.84 eV higher.", "Direct absorption that is under 1 per μm, but can still matter in a thick piece, begins at the least direct gap of 7.05 eV.", "Some polarisation reaches 1 per μm at 7.37 eV, and at 7.76 eV all of them do, a spread of 0.39 eV. The first polarisation lies at 28° from c and the last at 30° from a, 71° apart.", "Up to 14 eV, the mean ε₂, smoothed by 0.1 eV, has a peak of 2.8 at 10.5 eV."]}, "run_times": {"this_property": ["HSE06 single point with band energies (76 atoms, 9 k-points, bands at 5 k-points): 56 s on 32 vCPUs (Intel Xeon).", "r²SCAN single point with independent-particle optics (76 atoms, 30 k-points, 420 bands, k·p interpolation between the k-points): 2.9 min on 16 vCPUs (Intel Xeon).", "r²SCAN single point with independent-particle optics (76 atoms, 30 k-points, 1 k-point for the optics, 157 empty bands): 36 s on 16 vCPUs (AMD EPYC).", "Together these used 85 vCPU-minutes."]}}